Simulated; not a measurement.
{"kind": "a ferroelectric domain wall in a random alloy", "material": "Al₀.₉₁₇B₀.₀₈₃N", "phase": "wurtzite (P6₃mc), whose non-polar parent has flat hexagonal layers. That phase is assumed, and needn't be the stable one, nor switch in practice", "condition": "on its own relaxed lattice", "wall": "180° wall on (21-30), an IDB* with a kink every 2½ cells, whose step moves those kinks", "method": "Plane-wave PAW DFT at 0 K, with no applied field and no zero-point energy, in the DFT code, whose builds are named with the runs below. The main method is r²SCAN+rVV10, on whose forces the structures were relaxed. The periodic cell has 216 sites and two walls, and is 27 Å long. It holds one random arrangement (number 2), with the guests spread evenly over the planes, and its lattice is the single domain's, relaxed in the host's shape. The wall's energy is the mean of four walls, from two cells in which the domains have changed places, so that the alloy's local preference for either domain cancels. One wall was then put at four places, 1.0 Å apart, which climbing elastic bands join. The learned potential PET-MAD proposed starts and steps. It relaxed 6 shaken copies of each single domain, 11 of each place of the wall and several starting paths for each band, and DFT tried the lowest. A copy of a single domain in which a row had reversed wasn't counted, though in a rich alloy one can be lower. The values in r²SCAN, PBEsol, LDA and HSE06 are single points on the main method's structures, stretched as each one's lattice of the pure host is, which tend to agree better than separate relaxations would. In a rich alloy the pure host's stretch leaves the other methods under stress. The DFT code's energies are on a shifted 2×2×1 k-mesh, at a cutoff of 540 eV (510 in HSE06). Its search for lower electronic states was on for each of those points, which were closed shells, without spin. Each step reverses only two columns, so its barrier goes by the few cations in those, and no mean is given.", "numerical_checks": "One arrangement in a small cell is only a sample. Along one series of AlScN the wall's energy strayed from a smooth trend by up to about 20%. Barriers hold only for the cell that is named, since in AlN eight lone defects' effects on one changed by 100% of their mean size, on average, in a cell of twice the area.", "series": ["The 180° wall on (21-30), an IDB* with a kink every 2½ cells, whose step moves those kinks, in AlN alloyed with B, in arrangement 2, changing the share of its Al that is replaced", "The 180° wall on (21-30), an IDB* with a kink every 2½ cells, whose step moves those kinks, in AlN with about 8% of its Al replaced, in arrangement 2, changing the guests"], "lab_check": "No measured barrier or binding energy was found, nor any directly measured wall energy, so those are unchecked. The main method met five of six marks on walls' structure and gap, which were set beforehand. At GaN's (10-10) wall one domain's Ga layers lie 7.5 pm along c from the other's N layers, against a measured 8 ± 1 (7% less), and the wall expands by 4.7 pm, against 0 ± 4, which is the miss (1.7% of the planes' spacing; Labat et al., doi:10.1021/acsnano.5b03857). That plane is lower than (11-20), as is seen. The gap there is unchanged within 0.4%, where luminescence suggests a fall of 0.55% (arXiv:1607.04036). That met its mark only barely, so small changes of a gap shouldn't be trusted. In GaN with 31% Sc, the steps between facing columns are 2% larger for the metals, and 15% smaller for N, than those imaged in a film that its authors modelled at that share (arXiv:2312.08645).", "doubts": ["Some of these results are doubtful; see the notes after them."], "wall_energy_mJ_per_m2": {"r²SCAN+rVV10": 308, "r²SCAN": 294, "PBEsol": 302, "LDA": 318, "HSE06": 299}, "agreement": "The methods agree on the sign of the wall's energy, and span 8% of the largest value.", "frame": "The wall lies in the xy plane, with the domain A above it and B below, and a step moves it upwards, so that B grows. From the non-polar parent, A's cations are shifted against its anions towards +x, and B's towards −x, and at a 90° wall both towards +z as well. A row is a line of atoms along x.", "steps": [{"band": 1, "cations_in_the_rows_that_reverse": {"Al": 4}, "barrier_upwards_and_downwards_eV": {"r²SCAN+rVV10": [0.979, 0.988], "r²SCAN": [0.981, 0.99], "PBEsol": [0.897, 0.903], "LDA": [0.933, 0.94], "HSE06": [0.964, 0.971]}}, {"band": 3, "cations_in_the_rows_that_reverse": {"Al": 4}, "barrier_upwards_and_downwards_eV": {"r²SCAN+rVV10": [0.891, 0.918], "r²SCAN": [0.901, 0.919], "PBEsol": [0.781, 0.836], "LDA": [0.81, 0.87], "HSE06": [0.867, 0.9]}}], "in_r²SCAN+rVV10": {"lattice_Å": {"a": 3.061, "c": 4.91}, "shift_between_the_domains_as_a_share_of_the_pure_host's": 0.996, "wall's_area_in_the_cell_Å2": 79.5, "pure_host's_wall_energy_mJ_per_m2": 292, "bonds_and_charges": {"about": "An ion's neighbours are the counter-ions within 1.27 times the mean of its three shortest bonds.", "in_a_single_domain": {"Al": {"ions_by_number_of_neighbours": {"4": 99}, "shortest_mean_longest_bond_Å": [1.84, 1.884, 1.966], "least_and_most_Bader_charge": [2.49, 2.51]}, "N": {"least_and_most_Bader_charge": [-2.51, -2.26]}, "B": {"ions_by_number_of_neighbours": {"4": 9}, "shortest_mean_longest_bond_Å": [1.595, 1.669, 1.77], "least_and_most_Bader_charge": [2.15, 2.21]}}, "within_2.9_Å_of_the_walls": {"Al": {"ions_by_number_of_neighbours": {"4": 44}, "shortest_mean_longest_bond_Å": [1.809, 1.877, 1.966], "least_and_most_Bader_charge": [2.5, 2.51]}, "N": {"least_and_most_Bader_charge": [-2.52, -2.26]}, "B": {"ions_by_number_of_neighbours": {"4": 4}, "shortest_mean_longest_bond_Å": [1.569, 1.663, 1.867], "least_and_most_Bader_charge": [2.18, 2.21]}}}}, "gap_on_the_k-mesh,_which_misses_Γ,_in_a_single_domain_and_with_the_walls_eV": {"r²SCAN+rVV10": [5.69, 5.54], "HSE06": [6.45, 6.31]}, "structure_in_r²SCAN+rVV10": {"about": "The atoms within 2.9 Å of the plane where the domains were joined, in Å.", "cell": [[9.82, 0.0, 0.0], [0.0, 8.099, 0.0], [0.048, 2.859, 27.121]], "atoms": ["B -0.464 2.325 -2.636", "N 2.641 2.314 -2.659", "Al 4.489 2.338 -2.735", "N 7.716 2.322 -2.710", "Al 1.980 4.003 -2.358", "N 0.082 3.844 -2.387", "Al 7.001 4.028 -2.324", "N 5.118 4.046 -2.350", "Al -0.437 7.578 -1.669", "N 2.598 7.564 -1.681", "Al 4.482 7.541 -1.725", "N 7.520 7.501 -1.697", "Al 1.925 1.188 -1.384", "N 0.031 1.317 -1.384", "Al 7.038 1.163 -1.404", "N 5.107 1.163 -1.447", "Al -0.383 4.553 -0.713", "N 2.571 4.630 -0.715", "Al 4.486 4.644 -0.703", "N 7.536 4.614 -0.627", "Al 2.046 6.355 -0.390", "N 0.142 6.324 -0.407", "Al 6.966 6.348 -0.358", "N 5.052 6.372 -0.378", "B 0.312 1.808 0.395", "N 1.921 1.751 0.395", "Al 5.157 1.747 0.351", "N 7.015 1.729 0.357", "Al 2.630 3.442 0.720", "N -0.237 3.253 0.667", "Al 7.660 3.369 0.764", "N 4.552 3.448 0.738", "Al 0.237 6.996 1.326", "N 2.145 6.952 1.369", "Al 5.143 6.975 1.394", "N 7.064 6.978 1.409", "Al 2.659 0.594 1.685", "N -0.263 0.721 1.484", "Al 7.667 0.637 1.661", "N 4.551 0.609 1.721", "Al 0.205 4.019 2.344", "N 2.080 4.053 2.387", "Al 5.202 4.027 2.407", "N 7.119 3.927 2.498", "Al 2.714 5.787 2.688", "N -0.327 5.800 2.643", "Al 7.621 5.759 2.704", "N 4.602 5.793 2.720"]}, "notes_on_the_results": {"doubts": ["Band 2 has more humps than its images resolve, so a lower form or path may have been missed."]}, "run_times": ["r²SCAN+rVV10 relaxation of the unit cell, with starts or steps proposed by the learned potential PET-MAD, and its Berry phases (4 atoms): 26 s on 8 vCPUs (AMD EPYC).", "r²SCAN+rVV10 relaxations and elastic bands of a clean wall in the DFT code, with starts or steps proposed by the learned potential PET-MAD (108 atoms): 710 s on 8 vCPUs (AMD EPYC).", "r²SCAN+rVV10 single points, with a search for lower electronic states (108 atoms): 142 s on 8 vCPUs (AMD EPYC).", "r²SCAN+rVV10 relaxations of the alloy's two single domains, in the DFT code, with starts or steps proposed by the learned potential PET-MAD (216 atoms): 315 s on 16 vCPUs (AMD EPYC).", "r²SCAN+rVV10 relaxations of the alloy with the wall at one place, in the DFT code, with starts or steps proposed by the learned potential PET-MAD, 5 runs (216 atoms): 117 to 363 s each on 16 vCPUs (AMD EPYC).", "r²SCAN+rVV10 elastic bands of one step of the wall, in the DFT code, with starts or steps proposed by the learned potential PET-MAD, 3 runs (216 atoms): 783 to 2,251 s each on 16 vCPUs (AMD EPYC, Intel Xeon).", "r²SCAN+rVV10 single points, with a search for lower electronic states (216 atoms): 439 s on 16 vCPUs (Intel Xeon).", "r²SCAN relaxation of the unit cell, with starts or steps proposed by the learned potential PET-MAD, and its Berry phases (4 atoms): 22 s on 8 vCPUs (AMD EPYC).", "r²SCAN single points, with a search for lower electronic states (216 atoms): 218 s on 16 vCPUs (AMD EPYC).", "PBEsol relaxation of the unit cell, with starts or steps proposed by the learned potential PET-MAD, and its Berry phases (4 atoms): 20 s on 8 vCPUs (AMD EPYC).", "PBEsol single points, with a search for lower electronic states (216 atoms): 537 s on 16 vCPUs (Intel Xeon).", "LDA relaxation of the unit cell, with starts or steps proposed by the learned potential PET-MAD, and its Berry phases (4 atoms): 17 s on 8 vCPUs (AMD EPYC).", "LDA single points, with a search for lower electronic states (216 atoms): 193 s on 16 vCPUs (AMD EPYC).", "HSE06 relaxation of the unit cell, with starts or steps proposed by the learned potential PET-MAD (4 atoms): 19 s on 8 vCPUs (AMD EPYC).", "HSE06 single points, with a search for lower electronic states (216 atoms): 102 s on one H200."]}